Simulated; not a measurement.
{"formula": "La2Cu3Si5", "space_group": "Ibam", "property": "plasma frequency and Fermi velocity", "method": {"name": "r²SCAN", "program": "The DFT code and BoltzTraP2 26.3.1", "known_error": "In our tests on 28 metals, its plasma frequencies missed the measured ones by 13% in the median and were mostly too high, most of all in the magnets Fe and FeSn, at 1.7 and 2.6 times the measured."}, "notes": ["BoltzTraP2 interpolated the bands from 699 irreducible k-points. The sums over the Fermi surface are at 300 K, without spin–orbit coupling. The plasma frequency is Drude's, unscreened. All electrons are taken to have one mean free path λ, which isn't calculated. Correlations that make electrons heavier are left out."], "structure": {"cell": {"a": 9.805, "b": 11.865, "c": 5.942}, "sites": [["La", "8j", 0.2443, 0.3759, 0], ["Cu", "4a", 0, 0, 0.25], ["Cu", "8j", 0.1202, 0.6311, 0], ["Si", "4b", 0.5, 0, 0.25], ["Si", "8g", 0, 0.2419, 0.25], ["Si", "8j", 0.1351, 0.1179, 0]], "relaxed_in": "r²SCAN", "starting_structure": "a calculated one from the Alexandria database"}, "values": {"plasma_frequency_eV": 3.96, "rms_fermi_velocity_1e5_m_per_s": 6.35, "resistivity_times_mean_free_path_1e-16_ohm_m2": 21.4, "lowest_plasma_frequency_eV": 2.71, "highest_plasma_frequency_eV": 4.69, "resistivity_times_mean_free_path_along_best_axis_1e-16_ohm_m2": 16.6, "resistivity_times_mean_free_path_along_worst_axis_1e-16_ohm_m2": 41.3}, "ground_state": {"method": "r²SCAN", "program": "dft", "energy_above_hull_meV_per_atom": 72, "magnetic_order": "none"}, "notes_on_the_results": {"notes": ["The plasma frequency is 4.69 eV along b, 4.22 along c and 2.71 along a, with a root mean square of 3.96. On their own k-mesh, these sums have 0.26 states per eV and atom at the Fermi level.", "The resistivity times λ is 16.6 × 10⁻¹⁶ Ω m² along b, 18.0 along c and 41.3 along a, with a harmonic mean of 21.4."]}, "run_times": {"this_property": ["r²SCAN single point with band energies, 7 runs (20 atoms, 144 k-points): from 19 s (bands at 51 k-points) to 63 s (bands at 320 k-points) on 16 vCPUs (AMD EPYC), summing to 4.6 min.", "BoltzTraP2, band interpolation and Boltzmann transport, 4 runs (20 atoms): from 5 s (6 bands, 51 irreducible k-points) to 7 s (7 bands, 699 irreducible k-points) on 4 vCPUs (AMD EPYC), summing to 23 s.", "Together these used 76 vCPU-minutes."]}}